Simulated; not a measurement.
{"formula": "CuAlBr2Cl2", "space_group": "C2", "property": "band gap", "method": {"name": "HSE06, without phonons or spin–orbit coupling, but for the values that name the coupling", "program": "dft"}, "notes": ["Coordinates of k are in the reciprocal axes of the conventional cell.", "The remaining notes are on the crystal's structure and ground state.", "r²SCAN binds monovalent Cu in halides too weakly against divalent Cu and the metal, by 0.3 to 0.5 eV for each Cu atom in our tests against measurement. So it makes the real CuCl, CuBr and CuI unstable, and halides with less Cu too stable."], "values": {"band_gap_eV": 4.38, "gap_type": "indirect, but nearly direct", "valence_top_at": "zone-boundary point k = (1, 0, −0.5)", "conduction_bottom_at": "Γ", "least_direct_gap_eV": 4.4, "least_direct_gap_at": "Γ", "band_gap_with_spin_orbit_eV": 4.36}, "measured": ["Measured on CuAlBr2Cl2 (alloy, P-42c): optical gap 4.39 eV (diffuse reflectance onset)."], "structure": {"cell": {"a": 7.816, "b": 10.26, "c": 5.465, "beta": 135.25}, "sites": [["Cu", "2a", 0, 0, 0], ["Al", "2b", 0, 0.7598, 0.5], ["Br", "4c", 0.2396, 0.6325, 0.9956], ["Cl", "4c", 0.2314, 0.8779, 0.5055]], "relaxed_in": "r²SCAN+rVV10", "starting_structure": "a calculated one from the Open Quantum Materials Database"}, "ground_state": {"method": "r²SCAN+rVV10", "program": "dft", "energy_above_hull_meV_per_atom": 26, "band_gap_eV": 3.01, "magnetic_order": "none"}, "notes_on_the_results": {"notes": ["The gap with spin–orbit coupling is HSE06's, less the 0.02 eV that the coupling takes from the gap in r²SCAN on this structure."], "on_the_method": {"known_error": "In our tests on ten ionic halides to which it gave 4 to 6 eV, HSE06 was 1.1 to 2.6 eV narrower than the measured band gap."}}, "run_times": {"this_property": ["HSE06 single point with band energies (6 atoms, 32 k-points, bands at 3 k-points): 15 s on 16 vCPUs (Intel Xeon).", "r²SCAN single point, 2 runs (6 atoms): 9 s (60 k-points) and 16 s (245 k-points) on 4 vCPUs (Intel Xeon).", "r²SCAN single point with band energies, 2 runs (6 atoms, 60 k-points): 9 s (bands at 23 k-points) and 20 s (bands at 124 k-points) on 4 vCPUs (Intel Xeon).", "r²SCAN+SOC single point with band energies (6 atoms, 60 k-points, with a search for the band edges over many further k-points): 28 s on 16 vCPUs (Intel Xeon).", "Together these used 15 vCPU-minutes.", "Of these, the runs added for a study of the band edges with spin–orbit coupling (methods run: r²SCAN, r²SCAN+SOC) used 11 vCPU-minutes.", "A calculation may also rest on runs that weren't added for it."]}}